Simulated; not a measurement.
{"series": "On bare rutile SnO₂(110), one Sn atom takes one OiPr after another", "what_changes": "their number", "about": "These values are gathered from the members' own records, and the series may have further members that aren't given here. A pair of members is compared in the methods that have both. The methods disagree on it if two put it in opposite orders, each by more than any stated margin, and it's otherwise too close to tell if one is within that margin. Signs are counted likewise. A percentage is null where the mean size is within the margin. Agreement between methods doesn't show that they're right.", "quantities": [{"quantity": "the energy to take up the last ligand from its acid, in eV", "methods_and_checks": ["A model of a step in thermal atomic layer etching. Materials and reagents are varied systematically, so this pair needn't be a known or workable etch. Each value is the energy of its equation's right side less the left, so a large positive one is a very unfavourable step. What isn't in square brackets is a gas. Each gas is the one written molecule, though some would condense or form dimers, as those of Al and Ga do strongly. Plane-wave PAW DFT, with no zero-point terms. Learned potentials proposed the structures, r²SCAN+rVV10 converged them, and any other method is a single point on those. RPBE has no dispersion term, so can put a state that dispersion binds, as it does a large adsorbed molecule, far too high. This sort missed our check against whether acetylacetone etches oxide powders continuously, a little or not at all, which tests only an order. Over 9 cases, the energy of an atom's whole removal from one flat face in r²SCAN+rVV10 put 7 of 20 like pairs (35%) in the measured order, where the mark was 75% and chance gives 50%. So these energies alone don't tell which oxides an acid etches. No other acid was tested. Split afterwards, 4 of 6 pairs of one valence were right, but only 3 of the other 14. The likely reason is that these energies lack the entropy of the gas that is used up, and so favour a metal that takes more ligands. With two or more ligands on the atom, one search alone can miss a far lower form. "], "members": [{"member": "1", "note": "[surface] + iPrOH → [Sn with 1 OiPr, 1 H]. OiPr is isopropoxide. By a learned potential, the surface with 1 OiPr on its Sn atom and 1 H on its O atoms is metastable by about 1.8 eV. Its own record lists a doubt.", "r²SCAN+rVV10": -2.22, "HSE06-D3(BJ)": -2.18, "rev-vdW-DF2": -1.87, "RPBE": -0.72, "ωB97M-V": -2.27}, {"member": "2", "note": "[Sn with 1 OiPr, 1 H] + iPrOH → [Sn with 2 OiPr, 2 H]. OiPr is isopropoxide. By a learned potential, the surface with 2 OiPr on its Sn atom and 2 H on its O atoms is metastable by about 1.8 eV. Its own record lists a doubt.", "r²SCAN+rVV10": -0.25, "HSE06-D3(BJ)": 0.0, "rev-vdW-DF2": -0.32, "RPBE": 0.49, "ωB97M-V": -0.21}, {"member": "3", "note": "[Sn with 2 OiPr, 2 H] + iPrOH → [Sn with 3 OiPr, 3 H]. With 3 OiPr, the Sn atom has moved 5.7 Å from its site, and is already partly removed. OiPr is isopropoxide. By a learned potential, the surface with 3 OiPr on its Sn atom and 3 H on its O atoms is metastable by about 2.2 eV. Its own record lists a doubt.", "r²SCAN+rVV10": -1.89, "HSE06-D3(BJ)": -1.97, "rev-vdW-DF2": -1.42, "RPBE": -0.67, "ωB97M-V": -2.1}, {"member": "4", "note": "[Sn with 3 OiPr, 3 H] + iPrOH → [Sn with 4 OiPr, 4 H]. With 3 OiPr, the Sn atom has moved 5.7 Å from its site, and is already partly removed. With 4 OiPr, the Sn atom has moved 6.2 Å from its site, and is already partly removed. OiPr is isopropoxide. By a learned potential, the surface with 3 OiPr on its Sn atom and 3 H on its O atoms is metastable by about 2.2 eV. Its own record lists a doubt.", "r²SCAN+rVV10": -0.19, "HSE06-D3(BJ)": -0.05, "rev-vdW-DF2": -0.09, "RPBE": 1.06, "ωB97M-V": -0.14}], "agreement": {"margin": 0.03, "all methods but RPBE": {"on_each_member's_sign": {"agree": 3, "disagree": 0, "too_close_to_tell": 1}, "on_each_pair's_order": {"agree": 5, "disagree": 1}}, "all methods": {"on_each_member's_sign": {"agree": 2, "disagree": 2}, "on_each_pair's_order": {"agree": 5, "disagree": 1}}, "HSE06-D3(BJ) against r²SCAN+rVV10": {"on_each_member's_sign": {"agree": 3, "disagree": 0, "too_close_to_tell": 1}, "on_each_pair's_order": {"agree": 5, "disagree": 1}, "mean_difference": 0.0875, "mean_absolute_difference_as_percent_of_the_mean_size": 11.2, "mean_absolute_difference_in_changes_between_members_as_percent_of_their_mean_size": 14.1}, "rev-vdW-DF2 against r²SCAN+rVV10": {"on_each_member's_sign": {"agree": 4, "disagree": 0}, "on_each_pair's_order": {"agree": 6, "disagree": 0}, "mean_difference": 0.213, "mean_absolute_difference_as_percent_of_the_mean_size": 21.8, "mean_absolute_difference_in_changes_between_members_as_percent_of_their_mean_size": 24.2}, "ωB97M-V against r²SCAN+rVV10": {"on_each_member's_sign": {"agree": 4, "disagree": 0}, "on_each_pair's_order": {"agree": 6, "disagree": 0}, "mean_difference": -0.0425, "mean_absolute_difference_as_percent_of_the_mean_size": 7.7, "mean_absolute_difference_in_changes_between_members_as_percent_of_their_mean_size": 11.3}, "RPBE against r²SCAN+rVV10": {"on_each_member's_sign": {"agree": 2, "disagree": 2}, "on_each_pair's_order": {"agree": 6, "disagree": 0}, "mean_difference": 1.18, "mean_absolute_difference_as_percent_of_the_mean_size": 103.5, "mean_absolute_difference_in_changes_between_members_as_percent_of_their_mean_size": 29.9}}}]}